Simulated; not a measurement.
{"formula": "NbVMn2", "space_group": "Pmma", "property": "magnetic ground state among collinear orders", "method": {"name": "r²SCAN", "program": "dft", "known_error": "On metals of V to Ni other than oxides and halides in our tests, it told rightly whether a magnet has a net moment or is an antiferromagnet in 82 of 96, made strong magnets' net moments 14% too large on average, and gave moments to 13 of 22 that have no magnetic order. Its competing phases and elements may have used any of our builds. Put on one zero, their energies agreed within 0.13 meV per atom in nine of ten, but about one magnetic run in fifty ended in another state."}, "notes": ["The moments are spins alone, and a site's is that within a sphere whose radius is about 0.4 of its atom's shortest bond.", "A label such as Mn1 counts that element's sites, in the structure's order.", "The polarisation is averaged over about 0.1 eV.", "Moments that are too large can reverse the polarisation's sign, as they do in iron.", "In our tests r²SCAN made most magnetic metals' net moments too large, a few by over half. A weak moment can be several times too large, and even a large one may not be real."], "caution": "Some of these results are doubtful; see the notes after them.", "structure": {"cell": {"a": 4.297, "b": 3.038, "c": 8.782}, "sites": [["Nb", "2e", 0.25, 0, 0.1269], ["V", "2e", 0.25, 0, 0.6224], ["Mn", "2f", 0.25, 0.5, 0.3838], ["Mn", "2f", 0.25, 0.5, 0.8641]], "relaxed_in": "r²SCAN", "starting_structure": "a calculated one from the Alexandria database"}, "values": {"magnetic_order": "ferrimagnetic", "kind_of_order_is_decided_in_this_method": true, "net_moment_μB_per_formula_unit": 1.35, "magnetisation_T": 0.27, "site_moments_μB": {"Nb": -0.84, "V": -2.03, "Mn1": 2.83, "Mn2": 2.31}, "spin_polarisation_at_fermi_level_percent": 18, "list_of_orders": [{"order": "the ground state's order (spins opposed in all of the Mn1–V pairs at 2.59 Å, all of the Mn2–V pairs at 2.60 Å, all of the Mn1–V pairs at 2.63 Å, none of the Mn1–Mn1 pairs at 3.02 Å, none of the Mn2–Mn2 pairs at 3.26 Å and none of the Mn1–Mn2 pairs at 4.62 Å)", "energy_meV_per_magnetic_atom": 0}, {"order": "spins opposed in all of the Mn1–V pairs at 2.59 Å, all of the Mn2–V pairs at 2.60 Å, all of the Mn1–V pairs at 2.63 Å, none of the Mn1–Mn1 pairs at 3.02 Å, all of the Mn2–Mn2 pairs at 3.26 Å and all of the Mn1–Mn2 pairs at 4.62 Å", "energy_meV_per_magnetic_atom": 18.4}, {"order": "spins opposed in none of the Mn1–V pairs at 2.59 Å, all of the Mn2–V pairs at 2.60 Å, all of the Mn1–V pairs at 2.63 Å, none of the Mn1–Mn1 pairs at 3.02 Å, none of the Mn2–Mn2 pairs at 3.26 Å and none of the Mn1–Mn2 pairs at 4.62 Å", "energy_meV_per_magnetic_atom": 170}]}, "ground_state": {"method": "r²SCAN", "program": "dft", "energy_above_hull_meV_per_atom": 82}, "notes_on_the_results": {"notes": ["By their coarse meshes of k-points, the list's energies can be several meV off.", "Spins are opposed in all of the Mn1–V pairs at 2.59 Å and in all of the Mn2–V pairs at 2.61 Å.", "This is the lowest state found from 50 collinear starts. The list's distances and energies, per V or Mn atom, are from rougher runs with fewer k-points, on the structure relaxed from parallel spins. Some spins of a parallel start turned over by themselves, so there is no relaxed parallel state to compare with. The list leaves out further states, from +177 up."]}}